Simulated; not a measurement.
{"formula": "Tl8I4Br3F", "space_group": "C2/m", "property": "orbital make-up of the electronic states", "method": {"name": "r²SCAN+rVV10, with Löwdin's projections of the states", "program": "our DFT code", "known_error": "In our tests on 61 crystals, our DFT code and VASP agreed within 0.05 eV on a centre and 1 point on a share nine times in ten, but another choice of orbitals often changes a share by 10 to 60% of itself, and typically moves a centre by 0.1 eV, or by 0.3 for an early metal's d and 0.7 for a metal's p."}, "notes": ["Our DFT code projects the states on free atoms' orbitals, made orthogonal by Löwdin's method, and our own script averages over energy, so counts and shares are approximate.", "A shell's centre is the mean energy of the middle 80% of its filled states, over all its element's atoms, and its marks are the means around their 10% and 90% points. Its count includes its share of the bonds, so a formally empty shell has one too.", "What a shell has below the lowest energy that is counted, as in the 2s bands of N, O and F, is left out, so its count can be short.", "Energies are from the valence-band top, and states are counted down to −12 eV, or −17 for Tl 6s. A shell may have gaps between its marks, so its centre is a mean and needn't be a level. Weight in a distant band can pull a mark far out, and the centre too.", "The shares of the highest filled and the lowest empty state are means over any states that are degenerate with them. Those within 0.3 eV can differ, since a flatter band nearby can outweigh that state.", "The rest of the states lies in shells that aren't named, such as most elements' outer s, or in no orbital, as between the atoms.", "These states are calculated without spin–orbit coupling, which would split Br 4p, I 5p and Tl 6p.", "The remaining notes are on the crystal's structure and ground state.", "Without spin–orbit coupling, the gap in r²SCAN+rVV10 of a halide of Tl or Pb is typically about 10% too narrow.", "With spin–orbit coupling a gap in r²SCAN+rVV10 is usually too narrow, so it needn't be nearer the real one than the gap without."], "structure": {"cell": {"a": 15.933, "b": 9.435, "c": 9.372, "beta": 123.62}, "sites": [["Tl", "4i", 0.2545, 0, 0.2416], ["Tl", "4i", 0.2421, 0, 0.757], ["Tl", "8j", 0.0068, 0.2864, 0.7092], ["I", "2a", 0, 0, 0], ["I", "2b", 0, 0.5, 0], ["I", "4f", 0.25, 0.25, 0.5], ["Br", "2c", 0, 0, 0.5], ["Br", "4e", 0.25, 0.25, 0], ["F", "2d", 0, 0.5, 0.5]], "relaxed_in": "r²SCAN+rVV10", "starting_structure": "a calculated one from the Alexandria database"}, "values": {"filled_shells": {"Tl 6s": {"electrons_per_atom": 1.9, "centre_eV": -4.34, "lower_mark_eV": -5.7, "upper_mark_eV": -1.0}, "Tl 6p": {"electrons_per_atom": 0.7, "centre_eV": -2.75, "lower_mark_eV": -5.5, "upper_mark_eV": -1.2}, "I 5p": {"electrons_per_atom": 5.2, "centre_eV": -1.82, "lower_mark_eV": -3.9, "upper_mark_eV": -0.9}, "Br 4p": {"electrons_per_atom": 5.3, "centre_eV": -2.48, "lower_mark_eV": -4.5, "upper_mark_eV": -1.1}, "F 2p": {"electrons_per_atom": 5.6, "centre_eV": -3.23, "lower_mark_eV": -4.7, "upper_mark_eV": -2.3}}, "shares_within_0.3_eV_of_the_valence_band_top_percent": {"Tl 6s": 36, "I 5p": 32, "Br 4p": 27, "Tl 6p": 4, "the rest": 1}, "shares_within_0.3_eV_of_the_conduction_band_bottom_percent": {"Tl 6p": 81, "Tl 6s": 3, "I 5p": 2, "Br 4p": 1, "the rest": 14}, "shares_of_the_highest_filled_state_percent": {"Tl 6s": 38, "I 5p": 32, "Br 4p": 29, "the rest": 1}, "shares_of_the_lowest_empty_state_percent": {"Tl 6p": 84, "Tl 6s": 2, "the rest": 14}}, "ground_state": {"method": "r²SCAN+rVV10", "program": "our DFT code", "energy_above_hull_meV_per_atom": 60, "magnetic_order": "none"}, "run_times": {"this_property": ["Our DFT code, r²SCAN+rVV10 single point with density of states (16 atoms, 4×4×4 k-mesh, 448-point k-mesh for the density of states): 85 s on 16 vCPUs (Intel Xeon)."]}}